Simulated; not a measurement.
{"formula": "MnFeAl2", "space_group": "P4/mmm", "property": "relaxed structure and formation energy", "method": {"name": "r²SCAN", "program": "dft", "known_error": "On magnetic metals in our tests, it missed measured formation enthalpies by 0.08 eV per atom and volumes by 2% on average. Its competing phases and elements may have used any of our builds. Put on one zero, their energies agreed within 0.13 meV per atom in nine of ten, but about one magnetic run in fifty ended in another state."}, "notes": ["A learned potential took the relaxation's first steps, and DFT finished it. No distortion of lower symmetry was looked for, except any that an order of spins or orbitals brings, so the crystal may be unstable against one.", "In our tests the cohesive energies of 22 transition metals missed by 0.4 eV per atom on average, and a compound carries its elements' errors in proportion.", "The states at the Fermi level are averaged over about 0.1 eV.", "The formation energy is relative to antiferromagnetic δ-Mn (lower in r²SCAN than its usual form), ferromagnetic bcc Fe and fcc Al.", "r²SCAN puts the magnetic metals Cr, Fe and Co too low in energy beside many of their compounds, so one that has been made can seem unstable, most of all where that element is among its competing phases. In our tests, the formation energies of CoSb, Co₂P, Zr₂Co, HfCo₂, FeGe, FeSi and Cr₃Si lay about 0.1 to 0.2 eV per atom above measured ones, but those of Pt's alloys with Cr or Fe (CrPt₃, FePt, FePt₃ and Fe₃Pt) lay about as far below.", "r²SCAN can give a metal moments that are too large, or that the real one lacks, and can choose the wrong order."], "structure": {"cell": {"a": 3.812, "c": 3.677}, "sites": [["Mn", "1a", 0, 0, 0], ["Fe", "1c", 0.5, 0.5, 0], ["Al", "2e", 0, 0.5, 0.5]], "relaxed_in": "r²SCAN", "before_relaxation": {"source": "a calculated one from the Alexandria database", "space_group": "P4/mmm", "cell": {"a": 3.885, "c": 3.367}, "sites": [["Mn", "1a", 0, 0, 0], ["Fe", "1c", 0.5, 0.5, 0], ["Al", "2e", 0, 0.5, 0.5]]}}, "values": {"formation_energy_eV_per_atom": -0.303, "energy_above_hull_meV_per_atom": 0, "cohesive_energy_eV_per_atom": 4.07, "band_gap_eV": 0.0, "states_at_fermi_level_per_eV_per_atom": 0.46, "unenhanced_sommerfeld_coefficient_mJ_per_K2_per_mol_of_atoms": 1.08, "density_g_per_cm3": 5.12, "volume_Å3_per_atom": 13.36, "magnetic_order": "antiferromagnetic", "kind_of_order_is_decided_in_this_method": true, "net_moment_μB_per_formula_unit": 0.0, "dimensions_of_bonding": 3, "is_polar": false, "nearest_neighbours_Å": {"Fe–Al": 2.65, "Mn–Al": 2.65}, "neighbours": {"Mn": "8 Al at 2.65 Å and 4 Fe at 2.70 Å [cuboctahedron]", "Fe": "8 Al at 2.65 Å and 4 Mn at 2.70 Å [cuboctahedron]", "Al": "4 Mn at 2.65 Å, 4 Fe at 2.65 Å and 4 Al at 2.70 Å [cuboctahedron]"}, "shortest_distances_of_other_pairs_Å": {"Mn–Mn": 3.68, "Fe–Fe": 3.68}, "lowest_mixture_of_other_formulas": [{"formula": "MnFe5Al6", "space_group": "Cmmm", "share_of_atoms": 0.6, "formation_energy_eV_per_atom": -0.268, "structure_is_from": "Alexandria"}, {"formula": "MnAl", "space_group": "P4/mmm", "share_of_atoms": 0.4, "formation_energy_eV_per_atom": -0.324, "structure_is_from": "the Materials Project"}], "energy_above_that_mixture_meV_per_atom": -13}, "measured": ["Measured on MnAl2Fe (alloy, Pm-3m): saturation moment per atom 0.4725 μB (5 K, vibrating sample magnetometry).", "Measured on MnAl2Fe (alloy, Pm-3m): saturation moment per atom 0.44 μB (2 K, SQUID)."], "notes_on_the_results": {"notes": ["The hull is built from a list of measured and predicted phases of these elements, in the same method. Most of those were relaxed by a learned potential and then loosely by DFT, which in a few left the potential's cell as it was. Where a further search of such a phase's structure and magnetic order ended lower and lowers the hull, that result counts.", "Another structure of this formula, one from our own calculations in space group I4/mmm, lies 12 meV per atom above the crystal."]}, "run_times": {"relaxation_and_ground_state": ["The learned potential PET-OMat, first guess at the structure, which DFT may not use (4 atoms): 7 s on 4 vCPUs (Intel Xeon).", "r²SCAN single point, 26 runs: from 6 s (4 atoms, 180 k-points, spin-polarised) to 22 s (16 atoms, 216 k-points, spin-polarised, light settings) on 4 vCPUs (AMD EPYC), summing to 4.9 min.", "r²SCAN relaxation (4 atoms, 686 k-points, spin-polarised, 9 steps): 15 s on 4 vCPUs (AMD EPYC).", "r²SCAN relaxation, 5 runs (spin-polarised): from 8 s (8 atoms, 384 k-points, 5 steps) to 24 s (8 atoms, 350 k-points, 17 steps) on 16 vCPUs (AMD EPYC), summing to 62 s.", "r²SCAN single point (8 atoms, 392 k-points, spin-polarised, light settings): 16 s on 4 vCPUs (AMD EPYC).", "r²SCAN single point with band energies (8 atoms, 810 k-points, bands at 205 k-points, spin-polarised): 9 s on 16 vCPUs (AMD EPYC).", "Together these used 41 vCPU-minutes."]}}